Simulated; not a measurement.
{"formula": "Sr4Al6O12S", "space_group": "I-43m", "property": "Bader charges", "method": {"name": "r²SCAN, with Bader's analysis of the density", "program": "our DFT code", "known_error": "In our tests on over 100 crystals, our DFT code's and VASP's mean charges of an element differed by 0.01 e in the median, and by about 0.3 e at most, in perchlorates, where our DFT code's match a calculation with all the electrons."}, "notes": ["A Bader charge is not an oxidation state: in a salt it's usually smaller, and in an alloy it also counts how the atoms share the space.", "Our own script averages the atoms' charges, and gives any maximum of the density on a bond between two like atoms of a non-metal or metalloid to those atoms.", "The remaining notes are on the crystal's structure and ground state.", "The gap in r²SCAN is typically 20 to 30% too narrow, by our tests."], "values": {"mean_charges_e": {"Sr": 1.63, "Al": 2.57, "O": -1.7, "S": -1.55}, "mean_basin_volumes_Å3": {"Sr": 20.1, "Al": 3.5, "O": 20.2, "S": 54.6}}, "structure": {"cell": {"a": 9.273}, "sites": [["Sr", "8c", 0.1848, 0.1848, 0.1848], ["Al", "12d", 0.25, 0.5, 0], ["O", "24g", 0.1522, 0.1522, 0.4474], ["S", "2a", 0, 0, 0]], "relaxed_in": "r²SCAN", "starting_structure": "a calculated one from the Materials Project"}, "ground_state": {"method": "r²SCAN", "program": "our DFT code", "energy_above_hull_meV_per_atom": 9, "magnetic_order": "none"}, "run_times": {"this_property": ["Our DFT code, r²SCAN single point with Bader charges (23 atoms, 5×5×5 k-mesh): 18 s on 4 vCPUs (AMD EPYC)."]}}